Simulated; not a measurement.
{"formula": "KNi3(PO4)(P2O7)", "space_group": "P2_1/c", "property": "magnetic ordering temperature, exchange couplings and magnons", "method": {"name": "r²SCAN+U (U = 2.4 eV on Ni) fit to collinear orders' energies, with a classical Monte Carlo", "program": "The DFT code and UppASD 6.0.2", "known_error": "On oxides and fluorides with a U it was mostly too low, and came within a quarter of the measured ordering temperature for 7 of 9 in our first test but only 1 of 11 in a second, where it gave 0.1 to 2 times the measured one, and it was far too high for a ferromagnetic iodide."}, "notes": ["These values belong to the calculated collinear order, which may well not be the real one, and another order would have others.", "The couplings are from the energies of collinear orders, with the relaxed crystal held. 66 runs were made, in cells of up to 144 atoms. The k-meshes have 8 to 16 points.", "The model leaves out anisotropy, which can hold a collinear order against a small gain.", "The Curie–Weiss temperature is much rougher than an ordering temperature, and can have the wrong sign where couplings compete.", "A coupling's neighbours are the number of such pairs that an atom of its first site has, on average.", "With the same couplings, quantum spins S would have mean-field and Curie–Weiss temperatures (S + 1)/S times as large as these classical ones.", "With a U the couplings and magnons may still be too strong. Classical spins order too low, which can hide that in the temperature.", "An element's sites are numbered as they come in the structure.", "The remaining notes are on the crystal's structure and ground state.", "In our tests on oxides of divalent Mn or Ni, the gap in r²SCAN with a U was mostly too narrow, by up to 1.8 eV.", "r²SCAN+U can choose the wrong magnetic order, or give one to a crystal that really has none."], "caution": "Some of these results are doubtful; see the notes after them.", "values": {"neel_temperature_K": null, "mean_field_temperature_K": null, "curie_weiss_temperature_K": 5.1, "model_keeps_the_order": false, "magnon_bandwidth_meV": null, "mean_spins_with_what_they_induce_μB": {"Ni1": 2.0, "Ni2": 2.0, "Ni3": 2.0}, "chief_couplings": [{"pair": "Ni2–Ni3", "distance_Å": 2.98, "neighbours": 1, "spins": "parallel", "J_meV": 1.76}, {"pair": "Ni2–Ni3", "distance_Å": 3.2, "neighbours": 1, "spins": "opposed", "J_meV": 0.93}, {"pair": "Ni2–Ni3", "distance_Å": 3.51, "neighbours": 1, "spins": "opposed", "J_meV": 0.78}, {"pair": "Ni2–Ni3", "distance_Å": 5.78, "neighbours": 1, "spins": "parallel", "J_meV": 0.08}, {"pair": "Ni2–Ni3", "distance_Å": 5.78, "neighbours": 1, "spins": "parallel", "J_meV": 0.05}, {"pair": "Ni2–Ni3", "distance_Å": 7.13, "neighbours": 1, "spins": "parallel", "J_meV": -0.01}, {"pair": "Ni1–Ni3", "distance_Å": 3.14, "neighbours": 1, "spins": "parallel", "J_meV": 1.23}, {"pair": "Ni1–Ni3", "distance_Å": 3.55, "neighbours": 1, "spins": "parallel", "J_meV": 0.51}, {"pair": "Ni1–Ni3", "distance_Å": 4.78, "neighbours": 1, "spins": "opposed", "J_meV": 0.05}, {"pair": "Ni1–Ni3", "distance_Å": 5.96, "neighbours": 1, "spins": "opposed", "J_meV": 0.08}, {"pair": "Ni1–Ni3", "distance_Å": 5.99, "neighbours": 1, "spins": "opposed", "J_meV": 0.05}, {"pair": "Ni1–Ni3", "distance_Å": 6.43, "neighbours": 1, "spins": "opposed", "J_meV": -0.14}, {"pair": "Ni2–Ni2", "distance_Å": 3.16, "neighbours": 1, "spins": "opposed", "J_meV": 0.9}, {"pair": "Ni2–Ni2", "distance_Å": 5.51, "neighbours": 2, "spins": "parallel", "J_meV": 0.24}, {"pair": "Ni2–Ni2", "distance_Å": 6.32, "neighbours": 2, "spins": "opposed", "J_meV": -0.01}, {"pair": "Ni2–Ni2", "distance_Å": 7.21, "neighbours": 1, "spins": "opposed", "J_meV": 0.02}, {"pair": "Ni1–Ni2", "distance_Å": 3.83, "neighbours": 1, "spins": "opposed", "J_meV": -1.46}, {"pair": "Ni1–Ni2", "distance_Å": 4.93, "neighbours": 1, "spins": "parallel", "J_meV": -0.12}, {"pair": "Ni1–Ni2", "distance_Å": 4.97, "neighbours": 1, "spins": "parallel", "J_meV": -0.08}, {"pair": "Ni1–Ni2", "distance_Å": 5.25, "neighbours": 1, "spins": "parallel", "J_meV": 0.07}, {"pair": "Ni1–Ni2", "distance_Å": 5.45, "neighbours": 1, "spins": "opposed", "J_meV": -1.49}, {"pair": "Ni1–Ni2", "distance_Å": 5.51, "neighbours": 1, "spins": "opposed", "J_meV": -0.35}, {"pair": "Ni1–Ni2", "distance_Å": 6.32, "neighbours": 1, "spins": "parallel", "J_meV": 0.05}, {"pair": "Ni1–Ni2", "distance_Å": 6.33, "neighbours": 1, "spins": "opposed", "J_meV": -0.06}, {"pair": "Ni3–Ni3", "distance_Å": 4.95, "neighbours": 2, "spins": "opposed", "J_meV": -0.35}, {"pair": "Ni3–Ni3", "distance_Å": 5.51, "neighbours": 2, "spins": "parallel", "J_meV": 0.02}, {"pair": "Ni3–Ni3", "distance_Å": 6.28, "neighbours": 1, "spins": "opposed", "J_meV": -0.03}, {"pair": "Ni1–Ni1", "distance_Å": 5.1, "neighbours": 1, "spins": "opposed", "J_meV": 0.01}, {"pair": "Ni1–Ni1", "distance_Å": 5.52, "neighbours": 2, "spins": "parallel", "J_meV": 0.04}, {"pair": "Ni1–Ni1", "distance_Å": 6.21, "neighbours": 2, "spins": "opposed", "J_meV": -0.35}, {"pair": "Ni1–Ni1", "distance_Å": 7.06, "neighbours": 1, "spins": "opposed", "J_meV": 0.01}]}, "structure": {"cell": {"a": 9.865, "b": 9.395, "c": 10.065, "beta": 119.95}, "sites": [["K", "4e", 0.0836, 0.2365, 0.0824], ["Ni", "4e", 0.2376, 0.6287, 0.8765], ["Ni", "4e", 0.4051, 0.1311, 0.8975], ["Ni", "4e", 0.4148, 0.6311, 0.2361], ["P", "4e", 0.0979, 0.5597, 0.2474], ["P", "4e", 0.2699, 0.5741, 0.5774], ["P", "4e", 0.3969, 0.1623, 0.5687], ["O", "4e", 0.0438, 0.5242, 0.8613], ["O", "4e", 0.0857, 0.7194, 0.2335], ["O", "4e", 0.1262, 0.52, 0.4188], ["O", "4e", 0.2407, 0.5212, 0.7009], ["O", "4e", 0.2483, 0.5085, 0.25], ["O", "4e", 0.2664, 0.2286, 0.4234], ["O", "4e", 0.2706, 0.7364, 0.5635], ["O", "4e", 0.3914, 0.5003, 0.0654], ["O", "4e", 0.4025, 0.2247, 0.715], ["O", "4e", 0.4177, 0.5036, 0.5845], ["O", "4e", 0.4475, 0.7295, 0.916]], "relaxed_in": "r²SCAN+U (U = 2.4 eV on Ni)", "starting_structure": "a measured one from the Crystallography Open Database"}, "ground_state": {"method": "r²SCAN+U", "program": "dft", "energy_above_hull_meV_per_atom": 0, "magnetic_order": "antiferromagnetic", "kind_of_order_is_decided_in_this_method": false}, "notes_on_the_results": {"notes": ["They are fitted to E = −Σ J e·e over pairs of unit vectors, so a positive J favours parallel spins. There are 37 couplings, out to 7.5 Å, which take in those of longer bonds. Of the couplings, 6 are too small to tell from none, and taken as none. The fit misses the energies by 0.00 meV per spin, where those energies span 5.0 meV per spin. One of the orders lies 0.19 meV per spin below the calculated order.", "All of one atom's couplings add up to: Ni1 +5.73, Ni2 +3.02, Ni3 +2.64 meV. In such a sum each counts as positive where it favours this order. In the model, parallel spins lie 1.2 meV per spin above this order, with the structure held.", "Cooled in UppASD, the model ends in a spiral or canted state, 0.42 meV per spin below this order. That gain is 18.2% of the cooled state's energy. In that state the Ni2–Ni2 pairs at 3.16 Å that are opposed in this order have a mean cosine of +0.78, and the Ni2–Ni3 pairs at 3.20 Å that are opposed in this order have a mean cosine of +0.63.", "In a classical Monte Carlo (UppASD) the cooled state orders at 7.8 K, against 19 K in mean field. Since that state isn't the collinear order that was calculated, neither of its temperatures is given as a value.", "The remaining notes are on the crystal's structure and ground state.", "The magnetic order is undecided, since the lowest states are too close to rank with confidence.", "The gap depends on the order: in r²SCAN+U and on the same k-points, another state, with a net moment of 2.0 μB per formula unit, has a gap that is 0.15 eV narrower."]}, "run_times": {"this_property": ["r²SCAN+U single point, 66 runs (spin-polarised): from 24 s (72 atoms, 16 k-points) to 6.4 min (144 atoms, 12 k-points) on 16 vCPUs, summing to 1.8 h.", "UppASD, classical Heisenberg Monte Carlo temperature scan with the model's ground state (12 spins and 114 couplings per cell, supercells of some thousands of spins): 81 s on 16 vCPUs (AMD EPYC).", "Together these used 30 vCPU-hours."]}}